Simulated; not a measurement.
{"formula": "CuZn2GaSe4", "space_group": "I-42m", "property": "point defect", "of": {"defect": "Mg on Cu's site"}, "method": {"name": "HSE06 supercell at one k-point, with the atoms held where r²SCAN left them after a search in PBEsol, and corrected for its size", "program": "VASP 6.6.1, with our DFT code for the band gap and the permittivities, and pydefect 0.10.1 for the correction", "known_error": "Twenty donors' levels were 0.13 eV from measured ones on average, but the eight deeper than 0.1 eV were 0.3 off and the worst 1.2."}, "notes": ["Charges from +1 to −1 were calculated, in a supercell of 48 atoms whose images lie 10.5 Å apart. There, at one mean-value k-point, away from Γ, VASP relaxed nine defect structures with PBEsol, and then, with r²SCAN, the best at each charge that the defect held. A relaxation stops, often at its first step in the second functional, once it is predicted to gain under 4 meV more in the first or 8 meV in the second, and that gain is counted. One that runs out of steps may have up to 50 meV left. The size correction (after Kumagai and Oba) uses a static permittivity of 10.3 to 10.5 by axis.", "Only the nearest neighbours are listed, so longer bonds may be left out.", "A shallow level's depth isn't the hybrid's own, since the model takes its mass and permittivity from the study in r²SCAN.", "The remaining notes are on the crystal's structure and ground state.", "r²SCAN puts Cu's and Ag's filled d levels too high, so such a compound's gap is typically 0.6 to 1.1 eV too narrow, and can close."], "caution": "Some of these results are doubtful; see the notes after them.", "structure": {"cell": {"a": 5.641, "c": 11.197}, "sites": [["Cu", "2a", 0, 0, 0], ["Zn", "4d", 0, 0.5, 0.25], ["Ga", "2b", 0, 0, 0.5], ["Se", "8i", 0.2492, 0.2492, 0.1226]], "relaxed_in": "r²SCAN", "starting_structure": "a calculated one from the Materials Project"}, "values": {"host_band_gap_eV": 1.8, "stable_charges": [1, 0], "transition_levels": [{"charges": "+1/0", "above_valence_band_eV": 1.78, "below_conduction_band_eV": 0.02, "kind": "shallow donor"}]}, "ground_state": {"method": "r²SCAN", "program": "our DFT code", "energy_above_hull_meV_per_atom": 4, "magnetic_order": "none"}, "notes_on_the_results": {"notes": ["VASP then ran HSE06 on two of the defect's structures and on the perfect cell, with the atoms held. Those are the states that were stable in r²SCAN or might become so, and the hybrid hasn't tested any other charge. The valence-band top is the perfect cell's highest level, moved by r²SCAN's step from its k-point to the true top, and the gap of 1.8 eV is HSE06's by our DFT code.", "As the Fermi level rises through the gap, the defect's charge goes from +1 to 0. (+1/0) is shallow: no deeper state of its electron was found, and a hydrogen-like model with a calculated band mass of 0.12 free-electron masses binds it by roughly 0.016 eV. No negative state was found to be stable in the gap.", "Counting from the valence-band top, the study from r²SCAN's energies, in the same gap, has (+1/0) shallow, about 0.016 eV from the conduction-band bottom by a hydrogen-like model.", "At a charge of +1, it has 4 Se at 2.53 Å, where Cu had 4 Se at 2.42 Å.", "In HSE06 some of the charge is in a band at a charge of 0, so that state is left out.", "At a charge of −1 the extra electrons spread widely from each of the search's usual starting structures that settled in PBEsol, whose conduction band lies too low. So three distorted starting structures were relaxed again at a k-point where that band lies 0.38 eV higher. The lowest structure that kept those electrons localised was relaxed in r²SCAN at the usual k-point, and kept them there too.", "These further numbers aren't settled. A state at a charge of 0 isn't counted, since some of the charge is in a band. If it is counted, then by HSE06's own states, at +1 and 0, (+1/0) lies 0.78 eV inside the conduction band. The energy of so spread an electron depends on the cell. At its one k-point, the perfect crystal's lowest empty level lies 1.07 eV above the conduction-band bottom, and the electron gains up to 0.12 eV by exchange with itself."]}, "run_times": {"this_property": ["Our DFT code, r²SCAN single point (8 atoms, 75 k-points): 8 s on 4 vCPUs (Intel Xeon 6975P-C).", "Our DFT code, HSE06 single point (8 atoms, 75 k-points): 33 s on 16 vCPUs (AMD EPYC).", "Our DFT code, r²SCAN single point with band energies (8 atoms, 5×5×5 k-mesh, bands at 4 k-points): 11 s on 4 vCPUs (AMD EPYC).", "Our DFT code, r²SCAN DFPT Γ-point phonons, permittivity and Born charges with their ground state (8 atoms, 147 k-points, 8×8×8 k-mesh for the density and further k-points of its own for the field's response): 67 s on 16 vCPUs (AMD EPYC).", "pydefect, finite-size charge corrections, 11 runs: 2 to 3 s each on 4 vCPUs (AMD EPYC), summing to 23 s.", "Its runs, timed or not, include those on the perfect crystal, and the semilocal search for the defect's structures."]}}